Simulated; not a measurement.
{"formula": "Tl5Zr2F13", "space_group": "C2/m", "property": "orbital make-up of the electronic states", "method": {"name": "r²SCAN, with Löwdin's projections of the states", "program": "our DFT code", "known_error": "In our tests on 61 crystals, our DFT code and VASP agreed within 0.05 eV on a centre and 1 point on a share nine times in ten, but another choice of orbitals often changes a share by 10 to 60% of itself, and typically moves a centre by 0.1 eV, or by 0.3 for an early metal's d and 0.7 for a metal's p."}, "notes": ["Our DFT code projects the states on free atoms' orbitals, made orthogonal by Löwdin's method, and our own script averages over energy, so counts and shares are approximate.", "A shell's centre is the mean energy of the middle 80% of its filled states, over all its element's atoms, and its marks are the means around their 10% and 90% points. Its count includes its share of the bonds, so a formally empty shell has one too.", "What a shell has below the lowest energy that is counted, as in the 2s bands of N, O and F, is left out, so its count can be short.", "Energies are from the valence-band top, and states are counted down to −12 eV, or −17 for Tl 6s. A shell may have gaps between its marks, so its centre is a mean and needn't be a level. Weight in a distant band can pull a mark far out, and the centre too.", "The shares of the highest filled and the lowest empty state are means over any states that are degenerate with them. Those within 0.3 eV can differ, since a flatter band nearby can outweigh that state.", "The rest of the states lies in shells that aren't named, such as most elements' outer s, or in no orbital, as between the atoms. Most metals' empty p shells aren't projected on, so their neighbours' counts and shares take in part of that weight.", "These states are calculated without spin–orbit coupling, which would split Tl 6p.", "The remaining notes are on the crystal's structure and ground state.", "The gap of a halide in r²SCAN is typically 25 to 35% too narrow, by our tests.", "With spin–orbit coupling a gap in r²SCAN is usually too narrow, so it needn't be nearer the real one than the gap without."], "structure": {"cell": {"a": 13.011, "b": 6.543, "c": 8.828, "beta": 95.86}, "sites": [["Tl", "2a", 0, 0, 0], ["Tl", "4i", 0.1483, 0, 0.4246], ["Tl", "4i", 0.2805, 0, 0.8374], ["Zr", "4i", 0.4249, 0, 0.2676], ["F", "2d", 0, 0.5, 0.5], ["F", "8j", 0.0424, 0.2957, 0.2479], ["F", "8j", 0.1345, 0.31, 0.9085], ["F", "8j", 0.1683, 0.3007, 0.6282]], "relaxed_in": "r²SCAN", "starting_structure": "a calculated one from the Open Quantum Materials Database"}, "values": {"filled_shells": {"Tl 6s": {"electrons_per_atom": 1.9, "centre_eV": -1.7, "lower_mark_eV": -4.4, "upper_mark_eV": -0.1}, "Tl 6p": {"electrons_per_atom": 0.4, "centre_eV": -2.99, "lower_mark_eV": -4.3, "upper_mark_eV": -1.1}, "Zr 4d": {"electrons_per_atom": 1.5, "centre_eV": -3.88, "lower_mark_eV": -4.5, "upper_mark_eV": -2.7}, "F 2p": {"electrons_per_atom": 5.6, "centre_eV": -2.71, "lower_mark_eV": -4.1, "upper_mark_eV": -1.3}}, "shares_within_0.3_eV_of_the_valence_band_top_percent": {"Tl 6s": 59, "F 2p": 38, "Tl 6p": 2, "Zr 4d": 1, "the rest": 1}, "shares_within_0.3_eV_of_the_conduction_band_bottom_percent": {"Tl 6p": 80, "F 2p": 5, "Zr 4d": 5, "Tl 6s": 2, "the rest": 7}, "shares_of_the_highest_filled_state_percent": {"Tl 6s": 62, "F 2p": 35, "Tl 6p": 1, "the rest": 1}, "shares_of_the_lowest_empty_state_percent": {"Tl 6p": 82, "F 2p": 5, "Zr 4d": 4, "Tl 6s": 1, "the rest": 8}}, "ground_state": {"method": "r²SCAN", "program": "our DFT code", "energy_above_hull_meV_per_atom": 13, "magnetic_order": "none"}, "run_times": {"this_property": ["Our DFT code, r²SCAN single point with density of states (20 atoms, 75 k-points, 700-point k-mesh for the density of states): 38 s on 16 vCPUs (AMD EPYC)."]}}